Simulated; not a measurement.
{"subject": "Segregation of Ni in place of Al to the Σ3 (111)[1-10] symmetric tilt boundary of RhAl (CsCl type)", "series": ["Guests in place of Al at the Σ3 (111)[1-10] symmetric tilt boundary of RhAl (CsCl type), in which the guest changes", "Ni in place of Al at the grain boundaries of RhAl (CsCl type), in which the boundary changes"], "method": "Plane-wave PAW r²SCAN, at a cutoff of 480 eV, with no spin–orbit coupling, zero-point energy or entropy. The periodic cell has 112 sites and one guest for every 0.61 nm² of the boundary, 8.4 Å from its images. Its size is fixed, and its second boundary, whose atoms are held, is 12.4 Å away. The learned potential PET-MAD proposed forms at the boundary from 24 starts. r²SCAN relaxed 2 of those forms, mostly the likeliest to be lowest. The perfect crystal, in a cell of 128 sites, was searched likewise. Throughout, the perfect crystal included, the guest replaces one Al atom. It may prefer another sort of site, which isn't compared here. A guest beside a vacancy wasn't tried, and a large one may lie lower there. Relaxations ran to 0.015 eV/Å, looser than the program's default, on 6 k-points with a Gaussian smearing of 0.25 eV. Each energy is a single point on 39 k-points, at a smearing of 0.15 eV, with a search for lower electronic states, extrapolated to no smearing. In those the program solves a few k-points and interpolates to the rest, which isn't its default, and the search's trials take a coarser mesh. The other cells' meshes are about as dense. The other methods are such single points on r²SCAN's lowest structures, scaled to their own volume of RhAl: PBEsol (360 eV, lengths × 0.9977) and RPBE (360 eV, lengths × 1.0142). Neighbours are an element's atoms up to 1.25 times as far as its nearest. A Bader charge is left out where the program warned that the basins are ill-defined. A segregation energy is a form's energy less that of the guest's lowest form in the perfect crystal, so a negative one means that the boundary binds it. Whether the guest would dissolve or precipitate isn't tested.", "known_errors": "In our tests on 6 cases in conducting compounds, twice the area moved the lowest segregation energy by 0.03 eV on average (3% of the mean size, and at most 0.05 eV), and the change in the work of separation by 0.02 eV on average (2% of the mean size, and at most 0.03 eV). Harder searches on other potentials found a form over 0.05 eV lower, in the bulk or at the boundary, in 1 of 20 random cases, and on the faces in 1 of 20. The wider cells were of NiAl, RuAl and TiN, the searches were in those, ZrN and TaN, and neither had a silicide or an antisite.", "lab_check": "Too few measurements could be compared to pass or fail our segregation energies in conducting compounds. Against the only one, a loosely measured free energy in NiAl, r²SCAN bound the guest too strongly, by 438% of the measured size.", "clean_boundary": {"method": "r²SCAN", "crystal": "CsCl type", "sigma": 3, "disorientation_deg": 60.0, "energy_J_m2": 1.667, "excess_volume_A": 0.4, "work_of_separation_J_m2": 3.26, "roomiest_hole_radius_A": 2.08, "roomiest_hole_radius_in_the_bulk_A": 1.67, "repeat_in_coincidence_cells": 1, "found_by": "A search of 989 trials on interatomic potentials, ranked by the learned PET-MAD, varied the grains' slide, the boundary's number of atoms and its repeat, at the crystal's composition. r²SCAN relaxed the lowest candidates, and this is the lowest of those that ended soundly, or the simplest that ties with it."}, "in_the_perfect_crystal": [{"form": "in place of Al", "r²SCAN": {"site_without_the_guest": {"neighbours": "8 Rh at a mean 2.58 Å and 6 Al at a mean 2.98 Å", "Voronoi_volume_A3": 13.2}, "guest_to_neighbours_A": {"Rh": [2.6, 2.6, 2.6, 2.6, 2.6, 2.6, 2.6, 2.6], "Al": [2.93, 2.93, 2.93, 2.93, 2.93, 2.93]}, "guest_Voronoi_volume_A3": 13.3, "largest_move_of_the_host_A": 0.05, "guest_Bader_charge_e": 0.13, "guest_Hirshfeld_moment_muB": 0.74}, "PBEsol": {"guest_Hirshfeld_moment_muB": 0.0}, "RPBE": {"guest_Hirshfeld_moment_muB": 0.0}}], "at_the_boundary": [{"form": "in place of Al, 1.2 Å from the plane (the roomiest site)", "such_places_per_nm2": 13.02, "r²SCAN": {"site_without_the_guest": {"neighbours": "4 Al at a mean 2.75 Å and 7 Rh at a mean 2.60 Å", "Voronoi_volume_A3": 13.6}, "guest_to_neighbours_A": {"Al": [2.23], "Rh": [2.53, 2.56, 2.56, 2.56, 2.78, 2.78, 2.78]}, "guest_Voronoi_volume_A3": 13.5, "largest_move_of_the_host_A": 0.15, "guest_Hirshfeld_moment_muB": 0.69, "segregation_energy_eV": -0.29}, "PBEsol": {"guest_Hirshfeld_moment_muB": 0.0}, "RPBE": {"guest_Hirshfeld_moment_muB": 0.0}}, {"form": "in place of Al, 2.7 Å from the plane (the tightest site)", "such_places_per_nm2": 13.02, "r²SCAN": {"site_without_the_guest": {"neighbours": "8 Rh at a mean 2.61 Å and 6 Al at a mean 2.93 Å", "Voronoi_volume_A3": 13.3}, "guest_to_neighbours_A": {"Rh": [2.59, 2.59, 2.59, 2.65, 2.65, 2.65, 2.67, 2.72], "Al": [2.76, 2.76, 2.76, 2.98, 2.98, 2.99]}, "guest_Voronoi_volume_A3": 13.4, "largest_move_of_the_host_A": 0.08, "guest_Hirshfeld_moment_muB": 0.8, "segregation_energy_eV": 0.1}}], "lowest_form": {"segregation_energy_eV": {"r²SCAN": -0.29, "PBEsol": -0.28, "RPBE": -0.24}, "agreement": "The methods agree on the sign. In r²SCAN, PBEsol and RPBE the boundary binds the guest. They span 0.05 eV, or 17% of the largest."}, "cohesion": {"method": "The cell is parted at a weak cut, though not the weakest, by 13 Å of vacuum, with a dipole correction, and relaxed. The change in the work of separation is the guest's energy on the faces less that in its lowest form at the boundary (Rice and Wang's measure), so a positive one strengthens it and a negative one embrittles it. This is ideal brittle parting, with no plasticity, and it matters only as far as the guest gathers there. r²SCAN relaxed 2 of the potential's forms on the faces.", "lab_check": "Too few measurements could be compared to pass or fail our changes to cohesion in conducting compounds. r²SCAN had the right sign for 0 of 2 guests that mechanical tests find to strengthen NiAl's boundaries, or for 2 of 2 with the guest left where the cut finds it. No other compound was checked.", "doubts": ["Some of these results are doubtful; see the notes after them."], "with_the_guest_in_its_lowest_form_on_or_just_under_either_face": {"form": "in place of Al, 1.3 Å beneath the outermost plane of a face that ends in Al", "r²SCAN": {"site_without_the_guest": {"neighbours": "7 Rh at a mean 2.61 Å and 6 Al at a mean 2.96 Å", "Voronoi_volume_A3": 14.9}, "guest_to_neighbours_A": {"Rh": [2.52, 2.52, 2.52, 2.73, 2.73, 2.73, 2.89], "Al": [2.62, 2.62, 2.62, 3.15, 3.15, 3.15]}, "guest_Voronoi_volume_A3": 14.8, "largest_move_of_the_host_A": 0.14, "guest_Bader_charge_e": -0.03, "guest_Hirshfeld_moment_muB": 0.75, "change_in_work_function_eV": -0.22, "segregation_energy_eV": -0.04}, "PBEsol": {"guest_Hirshfeld_moment_muB": 0.0}, "RPBE": {"guest_Hirshfeld_moment_muB": 0.0}, "change_in_work_of_separation_eV_per_guest": {"r²SCAN": 0.25, "PBEsol": 0.33, "RPBE": 0.2}, "at_this_coverage": {"r²SCAN": {"J_m2": 0.07, "percent_of_the_clean_work": 2.0}}, "agreement": "The methods agree on the sign. In r²SCAN, PBEsol and RPBE it raises the work of this parting, which may not be the easiest. They span 0.13 eV, or 39% of the largest."}, "with_the_guest_left_where_that_cut_finds_it": {"form": "in place of Al, in the outermost plane of a face that ends in Al", "r²SCAN": {"site_without_the_guest": {"neighbours": "4 Rh at a mean 2.57 Å and 3 Al at a mean 2.86 Å"}, "guest_to_neighbours_A": {"Rh": [2.54, 2.58, 2.58, 2.58], "Al": [2.84, 2.84, 2.85]}, "largest_move_of_the_host_A": 0.03, "guest_Bader_charge_e": 0.15, "guest_Hirshfeld_moment_muB": 1.09, "change_in_work_function_eV": -0.24, "segregation_energy_eV": 0.42}, "PBEsol": {"guest_Hirshfeld_moment_muB": 0.52}, "RPBE": {"guest_Hirshfeld_moment_muB": 0.7}, "change_in_work_of_separation_eV_per_guest": {"r²SCAN": 0.71, "PBEsol": 0.95, "RPBE": 0.58}, "at_this_coverage": {"r²SCAN": {"J_m2": 0.19, "percent_of_the_clean_work": 5.7}}, "agreement": "The methods agree on the sign. In r²SCAN, PBEsol and RPBE it raises the work of this parting, which isn't the easiest. They span 0.37 eV, or 39% of the largest."}, "notes_on_the_results": {"doubts": ["So its faces are metastable, and the value of a guest that disturbs them is unsure by up to about 0.3 eV."]}}, "structure": {"about": "The lowest form at the boundary, relaxed in r²SCAN, in Å, from the guest outwards. The boundary is normal to z.", "cell": [[8.425, 0.0, 0.0], [4.212, 7.296, 0.0], [0.0, 0.0, 24.867]], "atoms": "Ni 0.00 0.00 0.00; Al 0.00 0.00 2.23; Rh 0.00 0.00 -2.53; Rh -2.12 1.22 -0.75; Rh 2.12 1.22 -0.75; Rh 0.00 -2.45 -0.75; Rh 0.00 2.51 1.18; Rh 2.18 -1.26 1.18; Rh -2.18 -1.25 1.18; Al 0.00 2.38 -1.50; Al -2.06 -1.19 -1.50; Al 2.06 -1.19 -1.50; Rh 2.10 1.21 3.07; Rh -2.10 1.21 3.07; Rh 0.00 -2.43 3.07; Al 0.00 -2.43 -3.29; Al -2.10 1.21 -3.29; Al 2.10 1.21 -3.29; Al -2.11 3.65 -0.06; Al 2.11 3.65 -0.06; Al -4.21 0.00 -0.06; Al 0.00 2.42 3.85; Al 2.10 -1.21 3.85; Al -2.10 -1.21 3.85; Rh 0.00 0.00 4.79; Al 2.10 3.65 2.38; Al -2.10 3.65 2.38; Al -4.21 -0.01 2.38; Rh -2.11 -1.22 -4.19; Rh 2.11 -1.22 -4.19; Rh 0.00 2.44 -4.19; Rh -4.21 -0.01 -2.51; Rh -2.11 -3.65 -2.51; Rh -4.21 -2.43 -0.78; Rh 4.21 2.43 1.18; Al 0.00 0.00 -5.03; Al 4.21 2.43 -1.53; Rh -4.21 -2.43 3.10; Al -4.21 -2.43 -3.30; Al 2.10 1.21 5.62; Al -2.10 1.21 5.62; Al 0.00 -2.43 5.62; Al 4.21 2.43 3.85; Rh 0.00 -2.43 -5.90; Rh 2.11 1.22 -5.90; Rh -2.11 1.22 -5.90; Rh 2.11 3.64 4.83; Rh 4.21 0.00 4.83; Rh 4.21 2.43 -4.19; Al -2.11 -3.65 -5.04; Al 2.11 -3.65 -5.04; Al 4.21 0.00 -5.04; Rh 0.00 2.43 6.51; Rh 2.10 -1.22 6.51; Rh -2.10 -1.22 6.51; Al 2.11 -1.21 -6.78; Al -2.11 -1.21 -6.78; Al 0.00 2.43 -6.78; Al 0.00 0.00 7.35; Al -4.21 -2.43 5.63; Rh 0.00 0.00 -7.59; Rh -4.21 -2.43 -5.91; Rh -6.31 -3.65 -2.51; Rh 4.21 2.43 6.51; Al 4.21 2.43 -6.78; Al 4.21 0.00 7.37; Al 2.11 3.65 7.37; Rh 0.00 -2.43 8.23; Rh 2.10 1.22 8.22; Rh -2.11 1.22 8.23; Rh -2.11 -3.65 -7.59; Rh 2.11 -3.65 -7.59; Rh 4.21 0.00 -7.59; Rh 6.32 3.64 4.83; Al 0.00 -2.43 -8.55; Al 2.11 1.22 -8.55; Al -2.11 1.22 -8.55; Al -2.11 -1.21 9.11; Al 2.11 -1.21 9.11; Al 0.00 2.43 9.11; Rh -4.21 -2.43 8.23; Rh 2.11 -1.21 -9.34; Rh -2.11 -1.21 -9.34; Rh 0.00 2.43 -9.34; Al -4.21 -2.43 -8.56; Rh 0.00 0.00 9.91; Al 0.00 0.00 -10.05; Al 4.21 2.43 9.11; Al 6.32 3.65 7.37; Rh 4.21 2.43 -9.34; Rh -2.11 -3.65 9.91; Rh 2.11 -3.65 9.91; Rh 4.21 0.00 9.91; Al 2.11 -3.65 -10.05; Al -2.11 -3.65 -10.05; Al 4.21 0.00 -10.05; Al 0.00 -2.43 10.88; Al 2.11 1.22 10.88; Al -2.11 1.22 10.88; Rh 0.00 -2.43 -11.27; Rh 2.11 1.22 -11.27; Rh -2.11 1.22 -11.27; Rh 2.11 -1.21 11.66; Rh -2.11 -1.21 11.66; Rh 0.00 2.43 11.66; Al -4.21 -2.43 10.88; Rh -4.21 -2.43 -11.27; Al 0.00 0.00 12.37; Rh 4.21 2.43 11.66; Al 2.11 -3.65 12.37; Al -2.11 -3.65 12.37; Al 4.21 0.00 12.37"}, "run_times": ["relaxations with the learned potential PET-MAD, which propose the guest's sites, 3 runs (112 to 128 atoms): 44 to 96 s each on 16 vCPUs (AMD EPYC).", "r²SCAN relaxation, 8 runs (112 to 128 atoms): 91 to 1,328 s each on 8 vCPUs (AMD EPYC, Intel Xeon).", "r²SCAN single point, with a search for lower electronic states, in the DFT code, 6 runs (112 to 128 atoms): 231 to 1,189 s each on 16 vCPUs (AMD EPYC, Intel Xeon).", "PBEsol stresses of the perfect crystal, for its lattice, in the DFT code (2 atoms): 10 s on 16 vCPUs (AMD EPYC).", "PBEsol single point, with a search for lower electronic states, in the DFT code, 2 runs (128 atoms): 61 to 746 s each on 16 vCPUs (AMD EPYC, Intel Xeon).", "RPBE stresses of the perfect crystal, for its lattice, in the DFT code (2 atoms): 8 s on 16 vCPUs (AMD EPYC).", "RPBE single point, with a search for lower electronic states, in the DFT code, 2 runs (128 atoms): 130 to 508 s each on 16 vCPUs (AMD EPYC 9755, Intel Xeon).", "PBEsol single point, with a search for lower electronic states, in the DFT code, 3 runs (112 atoms): 20 to 32 s each on one H100.", "PBEsol single point, with a search for lower electronic states, in the DFT code, 2 runs (112 atoms): 281 to 904 s each on 8 vCPUs (Intel Xeon).", "RPBE single point, with a search for lower electronic states, in the DFT code, 3 runs (112 atoms): 23 to 53 s each on one H100.", "RPBE single point, with a search for lower electronic states, in the DFT code, 2 runs (112 atoms): 652 to 780 s each on 8 vCPUs (Intel Xeon).", "r²SCAN relaxation, in which at least one calculation stopped for want of memory, 2 runs: 326 to 512 s each on 8 vCPUs (Intel Xeon).", "r²SCAN relaxation, 2 runs (112 atoms): 18 to 19 s each on one H100.", "r²SCAN single point, with a search for lower electronic states, in the DFT code, 2 runs (112 atoms): 36 to 55 s each on one H100."]}